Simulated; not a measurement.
{"material": "amorphous Si₀.₇Y₀.₃O₁.₈₅ on GaN", "family": "amorphous insulators on GaN and silicon carbide", "design": {"channel": "GaN", "host": "Si", "guest": "Y", "share": 0.3, "nitrogen": 0}, "what": "one periodic stack of amorphous Si₀.₇Y₀.₃O₁.₈₅ and GaN(0001), with two interfaces", "formula": "Ga120Y12H18N120O83Si28", "method": "Quenched from the melt with the learned potential PET-MAD, and partly relaxed in r²SCAN with the channel's inner planes held. The barriers use this stack's line-up, HSE06 edges for the channel, and dielectric-dependent PBE0 edges for the vibrating glass. The channel is two mirrored halves, whose backs are capped with hydrogen and face each other across a gap.", "check_against_measurements": {"summary": "Barriers for holes were compared with 18 photoemission values from three groups, mostly of simple oxides on GaN. A change of insulator within one group's values was 0.63 eV off, against 1.03 eV for predicting no change, but among the metal oxides alone it was hardly better than predicting no change. Barriers for electrons failed the same check (1.6 eV off, no better than no change), and oxynitrides, the interface's own dipole and the other properties are unchecked.", "properties": {"barrier for holes": {"bar": "missed, with an error in a change of 0.63 eV, where 0.5 was allowed and predicting no change gives 1.03", "least_change_taken_as_resolved": "0.65 eV"}}, "failed": {"barrier for electrons": "an error in a change of 1.63 eV, against a bar of 0.50 and 1.60 for predicting no change"}}, "caveats": ["The hybrid's gaps of these glasses can miss those of real films by about 2 eV either way. Silica's is 9.9 eV against a measured 8.9 (Afanas'ev and Stesmans, 2000), and MgO's barriers on GaN are 2.3 eV for holes and 0.1 for electrons, against a measured 1.2 and 2.8 (Supardan and colleagues, 2019)."], "caution": "Some of these results are doubtful; see the notes after them.", "against_photoemission": "This very pair wasn't compared. In the check's SiO₂ on GaN, the barrier for holes is within 0.1 eV of the median of 2 series of measurements (whose values span 1.2 eV). This design may miss by another amount.", "quench_ps": 13.8, "barriers_ev": {"electrons": 2.69, "holes": 1.966}, "r2scan_gap_at_one_k_point_ev": 2.315, "largest_force_left_ev_angstrom": 0.101, "structure_from_learned_potential": {"lattice_angstrom": [[9.567, 5.524, 0.0], [-9.567, 5.524, 0.0], [0.0, 0.0, 46.929]], "sites_fractional": [["Ga", 0.0023, 0.504, 0.5961], ["Ga", 0.1749, 0.838, 0.596], ["Ga", 0.0053, 0.0024, 0.599], ["Ga", 0.1681, 0.3386, 0.5964], ["Ga", 0.336, 0.6685, 0.5977], ["Ga", 0.3399, 0.1718, 0.5992], ["Ga", 0.4995, 0.5006, 0.5975], ["Ga", 0.6719, 0.8319, 0.5999], ["Ga", 0.5057, 0.0062, 0.5972], ["Ga", 0.671, 0.3373, 0.5966], ["Ga", 0.8416, 0.6714, 0.5988], ["Ga", 0.84, 0.1713, 0.5985], ["N", 0.1711, 0.6695, 0.5839], ["N", 0.3388, 0.0052, 0.5835], ["N", 0.1716, 0.172, 0.5858], ["N", 0.3338, 0.5036, 0.583], ["N", 0.5048, 0.8362, 0.5858], ["N", 0.5031, 0.3371, 0.5836], ["N", 0.671, 0.6653, 0.5849], ["N", 0.8376, 0.0018, 0.5856], ["N", 0.6737, 0.1691, 0.5838], ["N", 0.8363, 0.504, 0.5839], ["N", 0.0059, 0.8377, 0.5834], ["N", 0.0031, 0.3372, 0.5829], ["Ga", 0.1675, 0.667, 0.5423], ["Ga", 0.3342, 0.0012, 0.5424], ["Ga", 0.1675, 0.167, 0.5432], ["Ga", 0.3334, 0.5005, 0.542], ["Ga", 0.5011, 0.8338, 0.5433], ["Ga", 0.5, 0.3337, 0.5426], ["Ga", 0.6675, 0.6663, 0.5432], ["Ga", 0.8339, 0.0001, 0.5435], ["Ga", 0.6679, 0.167, 0.5425], ["Ga", 0.8333, 0.5009, 0.5424], ["Ga", 0.0002, 0.8337, 0.5425], ["Ga", 0.0001, 0.3334, 0.542], ["N", 0.0, 0.5, 0.5289], ["N", 0.1667, 0.8333, 0.5289], ["N", 0.0, 0.0, 0.5289], ["N", 0.1667, 0.3333, 0.5289], ["N", 0.3333, 0.6667, 0.5289], ["N", 0.3333, 0.1667, 0.5289], ["N", 0.5, 0.5, 0.5289], ["N", 0.6667, 0.8333, 0.5289], ["N", 0.5, 0.0, 0.5289], ["N", 0.6667, 0.3333, 0.5289], ["N", 0.8333, 0.6667, 0.5289], ["N", 0.8333, 0.1667, 0.5289], ["Ga", 0.0, 0.5, 0.4872], ["Ga", 0.1667, 0.8333, 0.4872], ["Ga", 0.0, 0.0, 0.4872], ["Ga", 0.1667, 0.3333, 0.4872], ["Ga", 0.3333, 0.6667, 0.4872], ["Ga", 0.3333, 0.1667, 0.4872], ["Ga", 0.5, 0.5, 0.4872], ["Ga", 0.6667, 0.8333, 0.4872], ["Ga", 0.5, 0.0, 0.4872], ["Ga", 0.6667, 0.3333, 0.4872], ["Ga", 0.8333, 0.6667, 0.4872], ["Ga", 0.8333, 0.1667, 0.4872], ["N", 0.1667, 0.6667, 0.4736], ["N", 0.3333, 1.0, 0.4736], ["N", 0.1667, 0.1667, 0.4736], ["N", 0.3333, 0.5, 0.4736], ["N", 0.5, 0.8333, 0.4736], ["N", 0.5, 0.3333, 0.4736], ["N", 0.6667, 0.6667, 0.4736], ["N", 0.8333, 1.0, 0.4736], ["N", 0.6667, 0.1667, 0.4736], ["N", 0.8333, 0.5, 0.4736], ["N", 0.0, 0.8333, 0.4736], ["N", 1.0, 0.3333, 0.4736], ["Ga", 0.1667, 0.6667, 0.4319], ["Ga", 0.3333, 1.0, 0.4319], ["Ga", 0.1667, 0.1667, 0.4319], ["Ga", 0.3333, 0.5, 0.4319], ["Ga", 0.5, 0.8333, 0.4319], ["Ga", 0.5, 0.3333, 0.4319], ["Ga", 0.6667, 0.6667, 0.4319], ["Ga", 0.8333, 1.0, 0.4319], ["Ga", 0.6667, 0.1667, 0.4319], ["Ga", 0.8333, 0.5, 0.4319], ["Ga", 0.0, 0.8333, 0.4319], ["Ga", 1.0, 0.3333, 0.4319], ["N", 0.0, 0.5, 0.4182], ["N", 0.1667, 0.8333, 0.4182], ["N", 0.0, 0.0, 0.4182], ["N", 0.1667, 0.3333, 0.4182], ["N", 0.3333, 0.6667, 0.4182], ["N", 0.3333, 0.1667, 0.4182], ["N", 0.5, 0.5, 0.4182], ["N", 0.6667, 0.8333, 0.4182], ["N", 0.5, 0.0, 0.4182], ["N", 0.6667, 0.3333, 0.4182], ["N", 0.8333, 0.6667, 0.4182], ["N", 0.8333, 0.1667, 0.4182], ["Ga", 0.0, 0.5, 0.3765], ["Ga", 0.1667, 0.8333, 0.3765], ["Ga", 0.0, 0.0, 0.3765], ["Ga", 0.1667, 0.3333, 0.3765], ["Ga", 0.3333, 0.6667, 0.3765], ["Ga", 0.3333, 0.1667, 0.3765], ["Ga", 0.5, 0.5, 0.3765], ["Ga", 0.6667, 0.8333, 0.3765], ["Ga", 0.5, 0.0, 0.3765], ["Ga", 0.6667, 0.3333, 0.3765], ["Ga", 0.8333, 0.6667, 0.3765], ["Ga", 0.8333, 0.1667, 0.3765], ["N", 0.1667, 0.6667, 0.3629], ["N", 0.3333, 1.0, 0.3629], ["N", 0.1667, 0.1667, 0.3629], ["N", 0.3333, 0.5, 0.3629], ["N", 0.5, 0.8333, 0.3629], ["N", 0.5, 0.3333, 0.3629], ["N", 0.6667, 0.6667, 0.3629], ["N", 0.8333, 1.0, 0.3629], ["N", 0.6667, 0.1667, 0.3629], ["N", 0.8333, 0.5, 0.3629], ["N", 0.0, 0.8333, 0.3629], ["N", 1.0, 0.3333, 0.3629], ["H", 0.3333, 1.0, 0.3411], ["H", 0.1667, 0.1667, 0.3411], ["H", 0.3333, 0.5, 0.3411], ["H", 0.5, 0.8333, 0.3411], ["H", 0.6667, 0.6667, 0.3411], ["H", 0.6667, 0.1667, 0.3411], ["H", 0.8333, 0.5, 0.3411], ["H", 0.0, 0.8333, 0.3411], ["H", 1.0, 0.3333, 0.3411], ["Ga", 0.9951, 0.4923, 0.9968], ["Ga", 0.1635, 0.8317, 0.998], ["Ga", 0.9957, 0.9966, 0.9983], ["Ga", 0.1641, 0.3396, 0.9984], ["Ga", 0.3314, 0.665, 0.0057], ["Ga", 0.3316, 0.167, 0.0063], ["Ga", 0.5006, 0.5035, 0.0002], ["Ga", 0.6701, 0.8364, 0.9986], ["Ga", 0.5028, 0.0063, 0.9988], ["Ga", 0.6658, 0.3327, 0.0009], ["Ga", 0.8297, 0.6673, 0.9987], ["Ga", 0.8318, 0.1665, 0.001], ["N", 0.1626, 0.6627, 0.0126], ["N", 0.3315, 0.9988, 0.0134], ["N", 0.1642, 0.1696, 0.0119], ["N", 0.3335, 0.4998, 0.0144], ["N", 0.5, 0.8357, 0.0118], ["N", 0.4972, 0.3358, 0.0144], ["N", 0.6667, 0.6691, 0.0141], ["N", 0.8321, 0.9978, 0.0143], ["N", 0.6652, 0.1673, 0.015], ["N", 0.8339, 0.5022, 0.012], ["N", 0.9976, 0.8314, 0.0133], ["N", 0.9992, 0.3336, 0.0143], ["Ga", 0.1639, 0.6655, 0.055], ["Ga", 0.333, 0.9981, 0.0555], ["Ga", 0.164, 0.1669, 0.0551], ["Ga", 0.3333, 0.4985, 0.0559], ["Ga", 0.5022, 0.8352, 0.0551], ["Ga", 0.5012, 0.335, 0.0561], ["Ga", 0.6678, 0.6678, 0.0551], ["Ga", 0.8333, 0.9995, 0.0551], ["Ga", 0.6671, 0.1669, 0.0556], ["Ga", 0.8344, 0.5011, 0.0543], ["Ga", 0.9991, 0.8329, 0.0546], ["Ga", 0.9998, 0.3338, 0.0551], ["N", 0.0, 0.5, 0.069], ["N", 0.1667, 0.8333, 0.069], ["N", 0.0, 0.0, 0.069], ["N", 0.1667, 0.3333, 0.069], ["N", 0.3333, 0.6667, 0.069], ["N", 0.3333, 0.1667, 0.069], ["N", 0.5, 0.5, 0.069], ["N", 0.6667, 0.8333, 0.069], ["N", 0.5, 0.0, 0.069], ["N", 0.6667, 0.3333, 0.069], ["N", 0.8333, 0.6667, 0.069], ["N", 0.8333, 0.1667, 0.069], ["Ga", 0.0, 0.5, 0.1107], ["Ga", 0.1667, 0.8333, 0.1107], ["Ga", 0.0, 0.0, 0.1107], ["Ga", 0.1667, 0.3333, 0.1107], ["Ga", 0.3333, 0.6667, 0.1107], ["Ga", 0.3333, 0.1667, 0.1107], ["Ga", 0.5, 0.5, 0.1107], ["Ga", 0.6667, 0.8333, 0.1107], ["Ga", 0.5, 0.0, 0.1107], ["Ga", 0.6667, 0.3333, 0.1107], ["Ga", 0.8333, 0.6667, 0.1107], ["Ga", 0.8333, 0.1667, 0.1107], ["N", 0.1667, 0.6667, 0.1243], ["N", 0.3333, 1.0, 0.1243], ["N", 0.1667, 0.1667, 0.1243], ["N", 0.3333, 0.5, 0.1243], ["N", 0.5, 0.8333, 0.1243], ["N", 0.5, 0.3333, 0.1243], ["N", 0.6667, 0.6667, 0.1243], ["N", 0.8333, 1.0, 0.1243], ["N", 0.6667, 0.1667, 0.1243], ["N", 0.8333, 0.5, 0.1243], ["N", 0.0, 0.8333, 0.1243], ["N", 1.0, 0.3333, 0.1243], ["Ga", 0.1667, 0.6667, 0.166], ["Ga", 0.3333, 1.0, 0.166], ["Ga", 0.1667, 0.1667, 0.166], ["Ga", 0.3333, 0.5, 0.166], ["Ga", 0.5, 0.8333, 0.166], ["Ga", 0.5, 0.3333, 0.166], ["Ga", 0.6667, 0.6667, 0.166], ["Ga", 0.8333, 1.0, 0.166], ["Ga", 0.6667, 0.1667, 0.166], ["Ga", 0.8333, 0.5, 0.166], ["Ga", 0.0, 0.8333, 0.166], ["Ga", 1.0, 0.3333, 0.166], ["N", 0.0, 0.5, 0.1797], ["N", 0.1667, 0.8333, 0.1797], ["N", 0.0, 0.0, 0.1797], ["N", 0.1667, 0.3333, 0.1797], ["N", 0.3333, 0.6667, 0.1797], ["N", 0.3333, 0.1667, 0.1797], ["N", 0.5, 0.5, 0.1797], ["N", 0.6667, 0.8333, 0.1797], ["N", 0.5, 0.0, 0.1797], ["N", 0.6667, 0.3333, 0.1797], ["N", 0.8333, 0.6667, 0.1797], ["N", 0.8333, 0.1667, 0.1797], ["Ga", 0.0, 0.5, 0.2214], ["Ga", 0.1667, 0.8333, 0.2214], ["Ga", 0.0, 0.0, 0.2214], ["Ga", 0.1667, 0.3333, 0.2214], ["Ga", 0.3333, 0.6667, 0.2214], ["Ga", 0.3333, 0.1667, 0.2214], ["Ga", 0.5, 0.5, 0.2214], ["Ga", 0.6667, 0.8333, 0.2214], ["Ga", 0.5, 0.0, 0.2214], ["Ga", 0.6667, 0.3333, 0.2214], ["Ga", 0.8333, 0.6667, 0.2214], ["Ga", 0.8333, 0.1667, 0.2214], ["N", 0.1667, 0.6667, 0.235], ["N", 0.3333, 1.0, 0.235], ["N", 0.1667, 0.1667, 0.235], ["N", 0.3333, 0.5, 0.235], ["N", 0.5, 0.8333, 0.235], ["N", 0.5, 0.3333, 0.235], ["N", 0.6667, 0.6667, 0.235], ["N", 0.8333, 1.0, 0.235], ["N", 0.6667, 0.1667, 0.235], ["N", 0.8333, 0.5, 0.235], ["N", 0.0, 0.8333, 0.235], ["N", 1.0, 0.3333, 0.235], ["H", 0.3333, 1.0, 0.2567], ["H", 0.1667, 0.1667, 0.2567], ["H", 0.3333, 0.5, 0.2567], ["H", 0.5, 0.8333, 0.2567], ["H", 0.6667, 0.6667, 0.2567], ["H", 0.6667, 0.1667, 0.2567], ["H", 0.8333, 0.5, 0.2567], ["H", 0.0, 0.8333, 0.2567], ["H", 1.0, 0.3333, 0.2567], ["O", 0.5104, 0.9786, 0.8242], ["Si", 0.0528, 0.8874, 0.8329], ["O", 0.9699, 0.4259, 0.8726], ["Y", 0.0268, 0.0157, 0.6992], ["O", 0.676, 0.8217, 0.9584], ["O", 0.1016, 0.245, 0.7027], ["O", 0.0462, 0.1476, 0.8596], ["O", 0.8249, 0.5811, 0.7039], ["O", 0.5147, 0.5397, 0.9622], ["O", 0.245, 0.0843, 0.7076], ["Si", 0.1978, 0.6283, 0.7281], ["O", 0.2445, 0.199, 0.893], ["O", 0.8603, 0.4517, 0.8191], ["O", 0.4266, 0.6688, 0.8186], ["O", 0.009, 0.6698, 0.8996], ["O", 0.3292, 0.6503, 0.6382], ["Y", 0.9272, 0.0734, 0.8178], ["O", 0.5043, 0.0307, 0.6367], ["O", 0.0417, 0.8306, 0.681], ["O", 0.3775, 0.1771, 0.6372], ["O", 0.109, 0.0162, 0.808], ["Si", 0.4065, 0.5339, 0.8006], ["Y", 0.8691, 0.0444, 0.9339], ["O", 0.9913, 0.9692, 0.9039], ["Si", 0.6502, 0.6671, 0.9479], ["O", 0.4602, 0.1689, 0.8776], ["Y", 0.1656, 0.378, 0.8789], ["Si", 0.0987, 0.4161, 0.7967], ["Si", 0.5515, 0.1787, 0.9449], ["Si", 0.0691, 0.4027, 0.9401], ["O", 0.0771, 0.7636, 0.8225], ["O", 0.7255, 0.2087, 0.7221], ["Si", 0.6504, 0.6051, 0.7629], ["O", 0.8296, 0.1526, 0.9635], ["Si", 0.2471, 0.3856, 0.7099], ["O", 0.0386, 0.3556, 0.8293], ["Si", 0.4799, 0.0569, 0.7966], ["O", 0.5481, 0.2174, 0.8025], ["O", 0.6124, 0.5048, 0.7357], ["O", 0.98, 0.4563, 0.9584], ["O", 0.6264, 0.3172, 0.9636], ["O", 0.6591, 0.3167, 0.635], ["Y", 0.9401, 0.2715, 0.7282], ["Y", 0.6388, 0.407, 0.8269], ["O", 0.248, 0.4201, 0.793], ["O", 0.5362, 0.1808, 0.6813], ["O", 0.4843, 0.4646, 0.8164], ["O", 0.6516, 0.2091, 0.9168], ["Si", 0.7102, 0.6182, 0.7113], ["O", 0.4399, 0.4805, 0.6345], ["O", 0.6191, 0.0501, 0.8752], ["O", 0.644, 0.6643, 0.6868], ["O", 0.8896, 0.2032, 0.6364], ["O", 0.7974, 0.6696, 0.9581], ["Si", 0.5428, 0.5424, 0.8885], ["Si", 0.0764, 0.5824, 0.8888], ["O", 0.9801, 0.383, 0.6829], ["Si", 0.9977, 0.3511, 0.6501], ["O", 0.7176, 0.3137, 0.8613], ["O", 0.4914, 0.2128, 0.7346], ["O", 0.6458, 0.5811, 0.8607], ["Si", 0.1851, 0.9857, 0.7805], ["Si", 0.3249, 0.5058, 0.6492], ["O", 0.5404, 0.8272, 0.6775], ["O", 0.0446, 0.5795, 0.7409], ["O", 0.9871, 0.3029, 0.7752], ["Si", 0.6545, 0.0324, 0.8429], ["O", 0.9884, 0.9821, 0.9599], ["Si", 0.4008, 0.2325, 0.9022], ["O", 0.5186, 0.6168, 0.7738], ["Si", 0.7722, 0.9074, 0.7515], ["Si", 0.0409, 0.8454, 0.6471], ["O", 0.7802, 0.9062, 0.7859], ["Si", 0.3347, 0.1905, 0.7318], ["Y", 0.2773, 0.7482, 0.8264], ["O", 0.4024, 0.1621, 0.9322], ["O", 0.9971, 0.4863, 0.6353], ["Y", 0.9763, 0.6312, 0.7817], ["O", 0.3085, 0.9631, 0.7966], ["O", 0.8199, 0.9313, 0.684], ["O", 0.7597, 0.748, 0.7418], ["O", 0.6216, 0.8762, 0.7396], ["O", 0.1428, 0.5233, 0.9137], ["O", 0.26, 0.1292, 0.763], ["O", 0.6882, 0.8008, 0.6367], ["Si", 0.568, 0.1556, 0.7136], ["O", 0.5238, 0.0002, 0.7691], ["O", 0.3249, 0.4856, 0.6829], ["Y", 0.6699, 0.7269, 0.8258], ["O", 0.0761, 0.8453, 0.7651], ["O", 0.1608, 0.3771, 0.6384], ["O", 0.3389, 0.7496, 0.7449], ["O", 0.039, 0.9842, 0.637], ["O", 0.2035, 0.6827, 0.6955], ["O", 0.7411, 0.5949, 0.789], ["Y", 0.0012, 0.8049, 0.9329], ["Si", 0.6759, 0.8146, 0.6707], ["O", 0.7122, 0.9279, 0.8408], ["O", 0.9049, 0.0405, 0.738], ["O", 0.516, 0.3953, 0.9026], ["O", 0.7937, 0.1787, 0.8321], ["O", 0.019, 0.2677, 0.9182], ["O", 0.4725, 0.9786, 0.7147], ["O", 0.8948, 0.854, 0.835], ["O", 0.908, 0.6946, 0.6363], ["O", 0.1835, 0.3985, 0.9614], ["O", 0.1387, 0.5797, 0.7963], ["Si", 0.8817, 0.3547, 0.8425], ["O", 0.1515, 0.8191, 0.9604], ["Y", 0.3734, 0.8501, 0.6689], ["Si", 0.6161, 0.1916, 0.8836], ["Si", 0.4872, 0.8949, 0.7422], ["O", 0.5103, 0.0343, 0.9606], ["O", 0.1436, 0.9663, 0.8611], ["O", 0.1806, 0.8374, 0.6361], ["Y", 0.9815, 0.594, 0.6775], ["Si", 0.5203, 0.1839, 0.6474], ["O", 0.3433, 0.3423, 0.7279], ["Si", 0.0987, 0.063, 0.8798], ["O", 0.635, 0.6622, 0.9132], ["O", 0.2025, 0.6497, 0.8657], ["O", 0.389, 0.5143, 0.8808], ["O", 0.2015, 0.4799, 0.7295]]}, "structure_after_r2scan": {"lattice_angstrom": [[9.567, 5.524, 0.0], [-9.567, 5.524, 0.0], [0.0, 0.0, 46.929]], "sites_fractional": [["Ga", 0.0003, 0.5015, 0.5966], ["Ga", 0.1734, 0.8359, 0.5959], ["Ga", 0.0037, 0.9997, 0.5993], ["Ga", 0.1661, 0.336, 0.5963], ["Ga", 0.3338, 0.6656, 0.598], ["Ga", 0.3387, 0.1693, 0.5992], ["Ga", 0.4972, 0.4981, 0.598], ["Ga", 0.6692, 0.8287, 0.6001], ["Ga", 0.5036, 0.0028, 0.5972], ["Ga", 0.6688, 0.334, 0.5971], ["Ga", 0.8393, 0.6683, 0.5987], ["Ga", 0.8375, 0.1681, 0.5986], ["N", 0.1692, 0.6669, 0.584], ["N", 0.3374, 0.003, 0.5834], ["N", 0.1698, 0.1694, 0.586], ["N", 0.3318, 0.5012, 0.5831], ["N", 0.5026, 0.8331, 0.5859], ["N", 0.5018, 0.3353, 0.5838], ["N", 0.6689, 0.6629, 0.5851], ["N", 0.8356, 0.9987, 0.586], ["N", 0.6717, 0.1666, 0.584], ["N", 0.8343, 0.5009, 0.5841], ["N", 0.0042, 0.8356, 0.5835], ["N", 0.0013, 0.3347, 0.5832], ["Ga", 0.1672, 0.6666, 0.5424], ["Ga", 0.3341, 0.0009, 0.5423], ["Ga", 0.1673, 0.1666, 0.5433], ["Ga", 0.3333, 0.5004, 0.5421], ["Ga", 0.5008, 0.8334, 0.5433], ["Ga", 0.5001, 0.3338, 0.5428], ["Ga", 0.6672, 0.6659, 0.5433], ["Ga", 0.8336, 0.9996, 0.5436], ["Ga", 0.6677, 0.1668, 0.5426], ["Ga", 0.833, 0.5004, 0.5426], ["Ga", 0.0, 0.8335, 0.5425], ["Ga", 0.9998, 0.3333, 0.5421], ["N", 0.0, 0.5, 0.5289], ["N", 0.1667, 0.8333, 0.5289], ["N", 0.0, 0.0, 0.5289], ["N", 0.1667, 0.3333, 0.5289], ["N", 0.3333, 0.6667, 0.5289], ["N", 0.3333, 0.1667, 0.5289], ["N", 0.5, 0.5, 0.5289], ["N", 0.6667, 0.8333, 0.5289], ["N", 0.5, 0.0, 0.5289], ["N", 0.6667, 0.3333, 0.5289], ["N", 0.8333, 0.6667, 0.5289], ["N", 0.8333, 0.1667, 0.5289], ["Ga", 0.0, 0.5, 0.4872], ["Ga", 0.1667, 0.8333, 0.4872], ["Ga", 0.0, 0.0, 0.4872], ["Ga", 0.1667, 0.3333, 0.4872], ["Ga", 0.3333, 0.6667, 0.4872], ["Ga", 0.3333, 0.1667, 0.4872], ["Ga", 0.5, 0.5, 0.4872], ["Ga", 0.6667, 0.8333, 0.4872], ["Ga", 0.5, 0.0, 0.4872], ["Ga", 0.6667, 0.3333, 0.4872], ["Ga", 0.8333, 0.6667, 0.4872], ["Ga", 0.8333, 0.1667, 0.4872], ["N", 0.1667, 0.6667, 0.4736], ["N", 0.3333, 1.0, 0.4736], ["N", 0.1667, 0.1667, 0.4736], ["N", 0.3333, 0.5, 0.4736], ["N", 0.5, 0.8333, 0.4736], ["N", 0.5, 0.3333, 0.4736], ["N", 0.6667, 0.6667, 0.4736], ["N", 0.8333, 1.0, 0.4736], ["N", 0.6667, 0.1667, 0.4736], ["N", 0.8333, 0.5, 0.4736], ["N", 0.0, 0.8333, 0.4736], ["N", 1.0, 0.3333, 0.4736], ["Ga", 0.1667, 0.6667, 0.4319], ["Ga", 0.3333, 1.0, 0.4319], ["Ga", 0.1667, 0.1667, 0.4319], ["Ga", 0.3333, 0.5, 0.4319], ["Ga", 0.5, 0.8333, 0.4319], ["Ga", 0.5, 0.3333, 0.4319], ["Ga", 0.6667, 0.6667, 0.4319], ["Ga", 0.8333, 1.0, 0.4319], ["Ga", 0.6667, 0.1667, 0.4319], ["Ga", 0.8333, 0.5, 0.4319], ["Ga", 0.0, 0.8333, 0.4319], ["Ga", 1.0, 0.3333, 0.4319], ["N", 0.0, 0.5, 0.4182], ["N", 0.1667, 0.8333, 0.4182], ["N", 0.0, 0.0, 0.4182], ["N", 0.1667, 0.3333, 0.4182], ["N", 0.3333, 0.6667, 0.4182], ["N", 0.3333, 0.1667, 0.4182], ["N", 0.5, 0.5, 0.4182], ["N", 0.6667, 0.8333, 0.4182], ["N", 0.5, 0.0, 0.4182], ["N", 0.6667, 0.3333, 0.4182], ["N", 0.8333, 0.6667, 0.4182], ["N", 0.8333, 0.1667, 0.4182], ["Ga", 0.0, 0.5, 0.3765], ["Ga", 0.1667, 0.8333, 0.3765], ["Ga", 0.0, 0.0, 0.3765], ["Ga", 0.1667, 0.3333, 0.3765], ["Ga", 0.3333, 0.6667, 0.3765], ["Ga", 0.3333, 0.1667, 0.3765], ["Ga", 0.5, 0.5, 0.3765], ["Ga", 0.6667, 0.8333, 0.3765], ["Ga", 0.5, 0.0, 0.3765], ["Ga", 0.6667, 0.3333, 0.3765], ["Ga", 0.8333, 0.6667, 0.3765], ["Ga", 0.8333, 0.1667, 0.3765], ["N", 0.1667, 0.6667, 0.3629], ["N", 0.3333, 1.0, 0.3629], ["N", 0.1667, 0.1667, 0.3629], ["N", 0.3333, 0.5, 0.3629], ["N", 0.5, 0.8333, 0.3629], ["N", 0.5, 0.3333, 0.3629], ["N", 0.6667, 0.6667, 0.3629], ["N", 0.8333, 1.0, 0.3629], ["N", 0.6667, 0.1667, 0.3629], ["N", 0.8333, 0.5, 0.3629], ["N", 0.0, 0.8333, 0.3629], ["N", 1.0, 0.3333, 0.3629], ["H", 0.3333, 1.0, 0.3411], ["H", 0.1667, 0.1667, 0.3411], ["H", 0.3333, 0.5, 0.3411], ["H", 0.5, 0.8333, 0.3411], ["H", 0.6667, 0.6667, 0.3411], ["H", 0.6667, 0.1667, 0.3411], ["H", 0.8333, 0.5, 0.3411], ["H", 0.0, 0.8333, 0.3411], ["H", 1.0, 0.3333, 0.3411], ["Ga", 0.9946, 0.4917, 0.9968], ["Ga", 0.1622, 0.8307, 0.998], ["Ga", 0.995, 0.9955, 0.9983], ["Ga", 0.1634, 0.339, 0.9985], ["Ga", 0.3308, 0.6645, 0.0052], ["Ga", 0.3318, 0.1671, 0.0058], ["Ga", 0.4998, 0.5028, 0.0005], ["Ga", 0.6695, 0.8355, 0.9986], ["Ga", 0.5021, 0.0054, 0.9989], ["Ga", 0.6646, 0.3316, 0.0008], ["Ga", 0.8289, 0.6667, 0.9987], ["Ga", 0.8314, 0.1658, 0.0008], ["N", 0.1622, 0.662, 0.0126], ["N", 0.3306, 0.9983, 0.0132], ["N", 0.1638, 0.169, 0.0119], ["N", 0.3327, 0.4993, 0.0144], ["N", 0.4996, 0.835, 0.0119], ["N", 0.4972, 0.3357, 0.0145], ["N", 0.6664, 0.6687, 0.0142], ["N", 0.8316, 0.9971, 0.0142], ["N", 0.6649, 0.1668, 0.0149], ["N", 0.833, 0.5012, 0.0119], ["N", 0.9967, 0.8305, 0.0134], ["N", 0.9986, 0.333, 0.0144], ["Ga", 0.1639, 0.6654, 0.0549], ["Ga", 0.3329, 0.9982, 0.0554], ["Ga", 0.164, 0.1668, 0.055], ["Ga", 0.3331, 0.4985, 0.0558], ["Ga", 0.502, 0.835, 0.055], ["Ga", 0.501, 0.3349, 0.0561], ["Ga", 0.6678, 0.6679, 0.0551], ["Ga", 0.8332, 0.9995, 0.055], ["Ga", 0.6671, 0.1669, 0.0555], ["Ga", 0.8342, 0.5011, 0.0542], ["Ga", 0.9988, 0.8327, 0.0545], ["Ga", 0.9996, 0.3336, 0.055], ["N", 0.0, 0.5, 0.069], ["N", 0.1667, 0.8333, 0.069], ["N", 0.0, 0.0, 0.069], ["N", 0.1667, 0.3333, 0.069], ["N", 0.3333, 0.6667, 0.069], ["N", 0.3333, 0.1667, 0.069], ["N", 0.5, 0.5, 0.069], ["N", 0.6667, 0.8333, 0.069], ["N", 0.5, 0.0, 0.069], ["N", 0.6667, 0.3333, 0.069], ["N", 0.8333, 0.6667, 0.069], ["N", 0.8333, 0.1667, 0.069], ["Ga", 0.0, 0.5, 0.1107], ["Ga", 0.1667, 0.8333, 0.1107], ["Ga", 0.0, 0.0, 0.1107], ["Ga", 0.1667, 0.3333, 0.1107], ["Ga", 0.3333, 0.6667, 0.1107], ["Ga", 0.3333, 0.1667, 0.1107], ["Ga", 0.5, 0.5, 0.1107], ["Ga", 0.6667, 0.8333, 0.1107], ["Ga", 0.5, 0.0, 0.1107], ["Ga", 0.6667, 0.3333, 0.1107], ["Ga", 0.8333, 0.6667, 0.1107], ["Ga", 0.8333, 0.1667, 0.1107], ["N", 0.1667, 0.6667, 0.1243], ["N", 0.3333, 1.0, 0.1243], ["N", 0.1667, 0.1667, 0.1243], ["N", 0.3333, 0.5, 0.1243], ["N", 0.5, 0.8333, 0.1243], ["N", 0.5, 0.3333, 0.1243], ["N", 0.6667, 0.6667, 0.1243], ["N", 0.8333, 1.0, 0.1243], ["N", 0.6667, 0.1667, 0.1243], ["N", 0.8333, 0.5, 0.1243], ["N", 0.0, 0.8333, 0.1243], ["N", 1.0, 0.3333, 0.1243], ["Ga", 0.1667, 0.6667, 0.166], ["Ga", 0.3333, 1.0, 0.166], ["Ga", 0.1667, 0.1667, 0.166], ["Ga", 0.3333, 0.5, 0.166], ["Ga", 0.5, 0.8333, 0.166], ["Ga", 0.5, 0.3333, 0.166], ["Ga", 0.6667, 0.6667, 0.166], ["Ga", 0.8333, 1.0, 0.166], ["Ga", 0.6667, 0.1667, 0.166], ["Ga", 0.8333, 0.5, 0.166], ["Ga", 0.0, 0.8333, 0.166], ["Ga", 1.0, 0.3333, 0.166], ["N", 0.0, 0.5, 0.1797], ["N", 0.1667, 0.8333, 0.1797], ["N", 0.0, 0.0, 0.1797], ["N", 0.1667, 0.3333, 0.1797], ["N", 0.3333, 0.6667, 0.1797], ["N", 0.3333, 0.1667, 0.1797], ["N", 0.5, 0.5, 0.1797], ["N", 0.6667, 0.8333, 0.1797], ["N", 0.5, 0.0, 0.1797], ["N", 0.6667, 0.3333, 0.1797], ["N", 0.8333, 0.6667, 0.1797], ["N", 0.8333, 0.1667, 0.1797], ["Ga", 0.0, 0.5, 0.2214], ["Ga", 0.1667, 0.8333, 0.2214], ["Ga", 0.0, 0.0, 0.2214], ["Ga", 0.1667, 0.3333, 0.2214], ["Ga", 0.3333, 0.6667, 0.2214], ["Ga", 0.3333, 0.1667, 0.2214], ["Ga", 0.5, 0.5, 0.2214], ["Ga", 0.6667, 0.8333, 0.2214], ["Ga", 0.5, 0.0, 0.2214], ["Ga", 0.6667, 0.3333, 0.2214], ["Ga", 0.8333, 0.6667, 0.2214], ["Ga", 0.8333, 0.1667, 0.2214], ["N", 0.1667, 0.6667, 0.235], ["N", 0.3333, 1.0, 0.235], ["N", 0.1667, 0.1667, 0.235], ["N", 0.3333, 0.5, 0.235], ["N", 0.5, 0.8333, 0.235], ["N", 0.5, 0.3333, 0.235], ["N", 0.6667, 0.6667, 0.235], ["N", 0.8333, 1.0, 0.235], ["N", 0.6667, 0.1667, 0.235], ["N", 0.8333, 0.5, 0.235], ["N", 0.0, 0.8333, 0.235], ["N", 1.0, 0.3333, 0.235], ["H", 0.3333, 1.0, 0.2567], ["H", 0.1667, 0.1667, 0.2567], ["H", 0.3333, 0.5, 0.2567], ["H", 0.5, 0.8333, 0.2567], ["H", 0.6667, 0.6667, 0.2567], ["H", 0.6667, 0.1667, 0.2567], ["H", 0.8333, 0.5, 0.2567], ["H", 0.0, 0.8333, 0.2567], ["H", 1.0, 0.3333, 0.2567], ["O", 0.5032, 0.9718, 0.825], ["Si", 0.0437, 0.8774, 0.8333], ["O", 0.9621, 0.4189, 0.8731], ["Y", 0.0193, 0.0095, 0.6978], ["O", 0.6735, 0.8186, 0.9586], ["O", 0.0939, 0.2377, 0.7031], ["O", 0.0406, 0.1417, 0.8594], ["O", 0.8161, 0.5791, 0.7031], ["O", 0.512, 0.5372, 0.9626], ["O", 0.234, 0.0735, 0.7086], ["Si", 0.19, 0.619, 0.7287], ["O", 0.2388, 0.1932, 0.8931], ["O", 0.8529, 0.4437, 0.8191], ["O", 0.4172, 0.6597, 0.8187], ["O", 0.0068, 0.6666, 0.8992], ["O", 0.3238, 0.6441, 0.6386], ["Y", 0.9189, 0.0643, 0.8177], ["O", 0.4991, 0.0232, 0.6368], ["O", 0.0403, 0.8252, 0.6809], ["O", 0.3733, 0.1706, 0.6373], ["O", 0.0981, 0.0047, 0.8081], ["Si", 0.3979, 0.5246, 0.8009], ["Y", 0.8675, 0.0416, 0.9337], ["O", 0.9871, 0.9652, 0.9039], ["Si", 0.6469, 0.664, 0.9479], ["O", 0.4548, 0.1652, 0.8776], ["Y", 0.1605, 0.3743, 0.8782], ["Si", 0.0904, 0.4066, 0.797], ["Si", 0.5457, 0.1736, 0.9448], ["Si", 0.0653, 0.3987, 0.94], ["O", 0.0674, 0.753, 0.823], ["O", 0.7163, 0.1986, 0.7225], ["Si", 0.6415, 0.5955, 0.7631], ["O", 0.828, 0.1495, 0.9635], ["Si", 0.2399, 0.3777, 0.7103], ["O", 0.031, 0.349, 0.8298], ["Si", 0.4718, 0.0486, 0.7973], ["O", 0.5424, 0.2095, 0.8029], ["O", 0.6058, 0.4953, 0.7359], ["O", 0.9771, 0.4527, 0.9586], ["O", 0.619, 0.3112, 0.9638], ["O", 0.6548, 0.3093, 0.6356], ["Y", 0.9313, 0.2622, 0.7288], ["Y", 0.6312, 0.3989, 0.8268], ["O", 0.2392, 0.4095, 0.7937], ["O", 0.5266, 0.1694, 0.6816], ["O", 0.476, 0.4565, 0.817], ["O", 0.6462, 0.2064, 0.9168], ["Si", 0.6988, 0.6112, 0.7113], ["O", 0.4322, 0.4723, 0.6346], ["O", 0.6125, 0.0445, 0.8757], ["O", 0.6227, 0.6484, 0.6873], ["O", 0.8831, 0.1985, 0.6367], ["O", 0.7942, 0.6666, 0.9582], ["Si", 0.5369, 0.5368, 0.8889], ["Si", 0.0705, 0.5758, 0.8885], ["O", 0.9728, 0.3757, 0.6833], ["Si", 0.992, 0.3461, 0.6504], ["O", 0.7122, 0.3079, 0.8615], ["O", 0.4827, 0.2039, 0.7349], ["O", 0.6389, 0.5736, 0.8611], ["Si", 0.1776, 0.9769, 0.781], ["Si", 0.3182, 0.4988, 0.6495], ["O", 0.5311, 0.8206, 0.6786], ["O", 0.0348, 0.5671, 0.7409], ["O", 0.9782, 0.2908, 0.7759], ["Si", 0.6476, 0.0257, 0.8434], ["O", 0.9844, 0.9778, 0.9601], ["Si", 0.395, 0.2274, 0.9023], ["O", 0.5088, 0.6054, 0.7739], ["Si", 0.7633, 0.8987, 0.7514], ["Si", 0.0371, 0.8394, 0.6471], ["O", 0.7733, 0.8968, 0.7859], ["Si", 0.3255, 0.1811, 0.7324], ["Y", 0.2696, 0.7399, 0.8263], ["O", 0.396, 0.1555, 0.9323], ["O", 0.9932, 0.4825, 0.6358], ["Y", 0.9671, 0.6215, 0.7818], ["O", 0.3006, 0.9563, 0.7977], ["O", 0.8078, 0.9101, 0.685], ["O", 0.749, 0.7387, 0.7417], ["O", 0.6111, 0.8659, 0.7402], ["O", 0.1373, 0.5185, 0.9137], ["O", 0.2532, 0.1214, 0.7638], ["O", 0.6738, 0.7905, 0.6371], ["Si", 0.5587, 0.1455, 0.7141], ["O", 0.5143, 0.9899, 0.7699], ["O", 0.317, 0.4774, 0.6832], ["Y", 0.6625, 0.7189, 0.826], ["O", 0.0708, 0.8353, 0.7656], ["O", 0.1541, 0.3709, 0.6389], ["O", 0.3286, 0.7402, 0.7461], ["O", 0.0329, 0.9783, 0.6377], ["O", 0.1973, 0.6755, 0.6962], ["O", 0.7326, 0.5872, 0.7893], ["Y", 0.9971, 0.7997, 0.9324], ["Si", 0.662, 0.8011, 0.6712], ["O", 0.7046, 0.9205, 0.8411], ["O", 0.8949, 0.0321, 0.7376], ["O", 0.5088, 0.3902, 0.9036], ["O", 0.787, 0.1715, 0.8326], ["O", 0.0152, 0.2635, 0.9182], ["O", 0.4624, 0.9692, 0.7156], ["O", 0.8866, 0.8459, 0.8359], ["O", 0.9036, 0.6898, 0.6364], ["O", 0.1799, 0.3954, 0.9615], ["O", 0.1298, 0.5698, 0.7962], ["Si", 0.8752, 0.3479, 0.8426], ["O", 0.1436, 0.8119, 0.9606], ["Y", 0.3658, 0.8453, 0.6695], ["Si", 0.6102, 0.1866, 0.8837], ["Si", 0.4772, 0.8852, 0.7429], ["O", 0.5073, 0.0301, 0.9607], ["O", 0.1375, 0.9599, 0.8611], ["O", 0.1778, 0.8343, 0.6359], ["Y", 0.9758, 0.5885, 0.6784], ["Si", 0.5152, 0.1759, 0.6476], ["O", 0.3356, 0.3334, 0.7283], ["Si", 0.0938, 0.058, 0.8795], ["O", 0.6304, 0.6574, 0.9134], ["O", 0.1963, 0.6379, 0.8653], ["O", 0.3834, 0.5099, 0.8814], ["O", 0.1964, 0.4724, 0.7302]]}, "definitions": "The barrier for holes is the channel's valence edge less the insulator's, and that for electrons is the insulator's conduction edge less the channel's. By our own rule, the glass's valence edge passes over one filled level for every 20 anions, which in oxides usually puts it 0.2 to 0.7 eV under the highest, and with nitrogen can put it further. Its conduction edge passes over up to as many empty levels that are spread over fewer than ten atoms.", "notes_on_the_results": {"known_limit": "Against 12 measured cases on GaN and SiC, ten of this method's conduction edges were within about 0.8 eV, as often high as low. MgO's was about 3 eV too low, and that of an oxide of Al and Ti 1.5 eV too high. So a change in the barrier for electrons between insulators was no better than predicting none. "}, "run_times": ["r²SCAN and HSE06 on the channel's crystal (4 atoms): 11 s on 16 vCPUs (Intel Xeon).", "melt, quench and vibrations of the glass with PET-MAD, 6 runs (114 atoms): 1,018 to 1,078 s each on 4 vCPUs (Intel Xeon).", "r²SCAN relaxation of the glass in the DFT code, 6 runs (114 atoms): 362 to 572 s each on 16 vCPUs (AMD EPYC, Intel Xeon).", "levels of the glass in the DFT code, once with HSE06 and twice with dielectric-dependent PBE0, 6 runs (114 atoms): 192 to 746 s each on 16 vCPUs (AMD EPYC, Intel Xeon).", "melt and quench of the insulator on the channel with PET-MAD, 10 runs (291 atoms): 843 to 1,923 s each on 16 vCPUs (AMD EPYC, Intel Xeon).", "r²SCAN relaxation of the stack in the DFT code, 10 runs (381 atoms): 262 to 551 s each on 16 vCPUs (AMD EPYC, Intel Xeon)."]}